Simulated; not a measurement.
{"formula": "Zn5Al4", "space_group": "I4/mmm", "property": "plasma frequency and Fermi velocity", "method": {"name": "r²SCAN", "program": "The DFT code and BoltzTraP2 26.3.1", "known_error": "In our tests on 28 metals, its plasma frequencies missed the measured ones by 13% in the median and were mostly too high, most of all in the magnets Fe and FeSn, at 1.7 and 2.6 times the measured."}, "notes": ["BoltzTraP2 interpolated the bands from 997 irreducible k-points. The sums over the Fermi surface are at 300 K, without spin–orbit coupling. The plasma frequency is Drude's, unscreened. All electrons are taken to have one mean free path λ, which isn't calculated. Correlations that make electrons heavier are left out."], "values": {"plasma_frequency_eV": 10.99, "rms_fermi_velocity_1e5_m_per_s": 15.8, "resistivity_times_mean_free_path_1e-16_ohm_m2": 6.66, "lowest_plasma_frequency_eV": 10.84, "highest_plasma_frequency_eV": 11.29, "resistivity_times_mean_free_path_along_best_axis_1e-16_ohm_m2": 6.29, "resistivity_times_mean_free_path_along_worst_axis_1e-16_ohm_m2": 6.87}, "structure": {"cell": {"a": 8.326, "c": 3.94}, "sites": [["Zn", "2a", 0, 0, 0], ["Zn", "8h", 0.3346, 0.3346, 0], ["Al", "8i", 0.328, 0, 0]], "relaxed_in": "r²SCAN", "starting_structure": "a calculated one from the Alexandria database"}, "ground_state": {"method": "r²SCAN", "program": "dft", "energy_above_hull_meV_per_atom": 40, "magnetic_order": "none"}, "notes_on_the_results": {"notes": ["The plasma frequency is 10.84 eV in the ab plane and 11.29 along c, with a root mean square of 10.99. On their own k-mesh, these sums have 0.28 states per eV and atom at the Fermi level.", "The resistivity times λ is 6.87 × 10⁻¹⁶ Ω m² in the ab plane and 6.29 along c, with a harmonic mean of 6.66."]}, "run_times": {"this_property": ["r²SCAN single point with band energies (9 atoms, 320 k-points, bands at 78 k-points): 13 s on 4 vCPUs (AMD EPYC).", "r²SCAN single point with band energies, 6 runs (9 atoms, 320 k-points): from 5 s (bands at 159 k-points) to 14 s (bands at 997 k-points) on 16 vCPUs (AMD EPYC), summing to 52 s.", "BoltzTraP2, band interpolation and Boltzmann transport, 4 runs (9 atoms): from 8 s (7 bands, 159 irreducible k-points) to 17 s (7 bands, 997 irreducible k-points) on 4 vCPUs (AMD EPYC), summing to 46 s.", "Together these used 18 vCPU-minutes."]}}